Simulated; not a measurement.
{"material": "amorphous ZrSiO₄", "nominal_atomic_percent": {"O": 66.67, "Si": 16.67, "Zr": 16.67}, "how_its_cells_were_made": "The learned potential PET-MAD-S 1.6 cooled 6 melts of about 102 atoms (starting temperature 4000 to 4100 K) at 88 to 91 K/ps, with its pressure corrected to DFT's, to 45% of their starting temperature, and then to 300 K in a few ps. VASP, in r²SCAN+rVV10 without spin, then relaxed each glass's atoms and volume at 0 K. Springs kept the hot anions from pairing. So fast a quench leaves more disorder than a real glass has, and the composition may really crystallise or unmix.", "cell": "Number 2 of 6. One cell's values scatter about the glass's.", "atoms_in_the_cell": {"O": 68, "Si": 17, "Zr": 17}, "structure": {"method": "A learned potential's quench, last relaxed in r²SCAN+rVV10 by our DFT code.", "cubic_cell_side_angstrom": 11.046, "positions_angstrom": {"O": [[5.5, 3.69, 3.31], [9.9, 4.56, 3.57], [0.95, 1.6, 10.65], [7.78, 9.97, 8.03], [10.04, 10.1, 6.11], [1.64, 0.47, 5.27], [3.98, 10.8, 0.43], [10.07, 7.49, 5.32], [3.72, 10.07, 5.56], [3.15, 5.42, 2.58], [0.91, 6.62, 1.7], [5.31, 6.01, 6.88], [1.76, 3.14, 6.92], [0.65, 9.42, 1.1], [7.07, 5.84, 9.26], [5.18, 6.54, 4.27], [3.59, 1.27, 6.83], [7.42, 5.66, 2.65], [9.05, 6.2, 7.45], [0.41, 5.02, 5.86], [5.66, 2.1, 9.86], [8.86, 6.38, 0.53], [1.8, 4.48, 0.51], [2.69, 7.94, 8.76], [5.62, 8.62, 7.29], [7.46, 5.67, 5.28], [9.53, 7.82, 2.53], [6.45, 10.77, 10.53], [6.42, 10.67, 5.84], [8.78, 0.97, 10.42], [3.35, 2.52, 1.79], [0.01, 10.01, 3.57], [3.29, 2.65, 8.96], [5.78, 1.46, 1.76], [1.39, 3.34, 3.45], [3.49, 4.81, 5.34], [8.72, 3.82, 6.3], [8.41, 9.09, 0.69], [5.02, 8.59, 10.49], [8.02, 10.44, 3.7], [3.21, 6.83, 0.41], [8.97, 7.93, 9.36], [1.21, 0.92, 7.97], [0.3, 6.8, 9.96], [6.69, 1.57, 4.23], [7.95, 8.52, 6.02], [10.72, 4.11, 8.19], [1.68, 0.62, 2.15], [4.25, 10.43, 8.84], [0.44, 7.86, 7.58], [1.8, 5.61, 8.1], [10.3, 10.13, 9.23], [7.21, 7.9, 3.67], [5.03, 8.11, 2.04], [5.33, 10.38, 3.47], [3.5, 7.58, 5.66], [5.65, 3.51, 7.68], [2.68, 9.53, 2.96], [10.49, 2.8, 1.99], [7.84, 2.69, 2.1], [8.3, 3.8, 8.75], [5.91, 6.44, 0.45], [4.82, 4.57, 9.95], [9.84, 4.24, 10.87], [3.78, 1.48, 4.19], [9.78, 1.73, 7.64], [7.09, 4.05, 0.21], [10.38, 2.12, 4.69]], "Si": [[1.0, 4.52, 7.24], [6.65, 11.01, 4.28], [1.32, 7.08, 8.67], [6.22, 5.18, 10.48], [10.82, 3.17, 3.56], [2.47, 1.95, 7.76], [6.8, 6.34, 4.0], [9.36, 3.29, 7.67], [4.91, 10.22, 10.3], [4.64, 7.51, 0.58], [6.45, 2.47, 2.92], [6.9, 9.46, 6.79], [2.26, 5.8, 1.29], [3.23, 0.58, 5.41], [4.83, 3.2, 9.03], [1.16, 10.15, 2.46], [4.3, 6.14, 5.67]], "Zr": [[3.47, 3.75, 3.61], [1.39, 2.65, 1.18], [3.75, 9.05, 7.48], [10.66, 0.97, 9.45], [10.67, 7.76, 0.79], [3.82, 0.6, 2.19], [8.35, 9.91, 9.95], [9.63, 5.6, 5.39], [10.95, 0.77, 6.04], [7.04, 1.81, 0.11], [9.37, 9.04, 4.22], [9.59, 8.38, 7.41], [9.29, 5.73, 9.55], [6.98, 4.97, 7.3], [8.93, 4.37, 1.53], [7.57, 7.61, 1.67], [4.21, 8.68, 3.9]]}}, "density": {"method": "The volume that VASP's r²SCAN+rVV10 gave after the learned potential's quench.", "known_error": "It was 4% from the measured density (root mean square) in 45 oxide glasses and dense films.", "g_per_cm3": 3.84}, "thermal_conductivity": {"method": "Calculated by the harmonic theory of Allen and Feldman, in r²SCAN+rVV10 without spin, by our plane-wave PAW DFT code. That relaxed the cell's atoms again at its volume, to 0.003 eV/Å, and found its force constants by perturbation theory, at 500 eV and Γ. They were interpolated to 4×4×4 wavevectors, with the long-ranged forces of the Born charges. A mode's diffusivity sums its couplings to the others by the heat flux, and we gave that sum's delta function a Gaussian's standard deviation of 1.3 meV, which is four spacings of the lower half of the modes. The modes have Bose–Einstein statistics, and the structure is frozen at every temperature. Anharmonicity, the long free paths of sound waves, any electrons' heat and a film's interfaces are left out.", "known_error": "It usually reads low, and it failed its check on films. For about 55 bulk oxide glasses at room temperature, it gave a median 0.8 of the measured value, and 0.65 to 1.1 for eight in ten. About a quarter of those were measured as diffusivities, which we multiplied by our own heat capacities. For 19 oxide and nitride films the median was 0.8 too, but that range was 0.5 to 1.6, and it predicted the changes between one laboratory's films no better than assuming none. In–Zn and In–Ga–Zn oxides read 0.45 to 0.75, and no oxide of Hf or Zr could be checked. Other temperatures are nearly unchecked, and the cold values can be much lower still, as Si₃N₄'s was at 100 K.", "at_300_k_w_per_m_k": 0.738, "along_x_y_and_z_at_300_k_w_per_m_k": [0.722, 0.724, 0.768], "by_temperature_w_per_m_k": {"100 K": 0.377, "150 K": 0.516, "200 K": 0.614, "250 K": 0.685, "300 K": 0.738, "400 K": 0.81, "500 K": 0.855, "600 K": 0.883}}, "dielectric_response": {"method": "Perturbation theory in r²SCAN+rVV10 by our DFT code, on a shifted 2×2×2 mesh, with the ions' part from the harmonic modes at Γ. One soft mode can dominate that part in a cell.", "known_error": "These weren't themselves checked against measurements. In 356 oxide cells both constants were a median 2% above those of a method in VASP, whose static constant erred by about 25% against measured oxides. That one was 1.6 to 1.8 times too high for five of nine films with much La or Zr, and only 0.4 to 0.6 of the four highest measured constants, those of Nb₂O₅, SrTa₂O₆, LaLuO₃ and a bismuth borate.", "electronic_dielectric_constant": 3.32, "static_dielectric_constant": 11.4, "mean_born_charges_e": {"O": -2.07, "Si": 3.51, "Zr": 4.75}}, "run_times": ["r²SCAN+rVV10 relaxation, perturbation theory with a field and Allen–Feldman sums in our DFT code (102 atoms): 516 s on 16 vCPUs (AMD EPYC)."]}